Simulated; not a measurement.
{"formula": "Cd4BeSe5", "space_group": "I-4", "property": "phonon spectrum", "method": {"name": "harmonic phonons by finite displacements in r²SCAN+rVV10", "program": "The DFT code for the forces and phonopy 4.13 for the dynamical matrices, with our own scripts for the force constants, their interpolation and the sums", "known_error": "In our tests of r²SCAN on insulators without moments, the highest optical frequency at Γ, without any longitudinal shift, was typically 1.3% from the measured one (91 crystals) and the entropy at 298 K 1.2% (62), with nine in ten within about 6 and 4%, but one soft polar mode was 30% too low. Those tests had phonopy's usual interpolation, and not this one, which hasn't been tested against measurement. It's least sure for the softest sound waves, which it can make too stiff or too soft, and so for the displacements, above all in layers, chains or molecules."}, "notes": ["The force constants are from frozen waves at 4 distinct wavevectors, on a superlattice that is at least 11 Å across.", "The LO–TO splitting is from Born charges and ε∞ found by perturbation theory with r²SCAN.", "The optical frequencies at Γ are without the shift of the longitudinal modes.", "The sums over the modes are given whether or not the crystal survives to each temperature, and leave out anharmonicity and thermal expansion.", "An instability between the calculated wavevectors could be missed, as could a weak one to a uniform strain.", "The Debye temperature is that of a Debye spectrum with the same mean frequency, and can lie far from the usual one, which rests on the sound waves.", "Wavevectors q are in the reciprocal axes of the conventional cell. After ≡ comes the shortest equivalent one.", "The remaining notes are on the crystal's structure and ground state.", "The gap in r²SCAN+rVV10 is typically 20 to 30% too narrow, by our tests."], "structure": {"cell": {"a": 9.291, "c": 5.929}, "sites": [["Cd", "8g", 0.1036, 0.2903, 0.4995], ["Be", "2a", 0, 0, 0], ["Se", "2c", 0, 0.5, 0.25], ["Se", "8g", 0.085, 0.8198, 0.7844]], "relaxed_in": "r²SCAN+rVV10", "starting_structure": "a calculated one, made by putting other elements into a structure from the Materials Project or the Crystallography Open Database and relaxing it with the learned potential PET-OMat"}, "values": {"has_imaginary_modes": false, "highest_frequency_cm-1": 463, "optical_frequencies_at_gamma_cm-1": [51, 52, 55, 55, 59, 77, 77, 85, 126, 148, 148, 157, 171, 173, 173, 176, 183, 183, 183, 194, 195, 200, 200, 201, 440, 446, 446], "highest_longitudinal_frequency_at_gamma_cm-1": 462, "frequencies_at_zone_boundary_cm-1": {"q = (1/2, 0, 1/2)": [35, 36, 41, 43, 47, 53, 54, 64, 73, 80, 106, 117, 142, 153, 161, 170, 172, 174, 180, 182, 182, 185, 192, 196, 199, 201, 208, 446, 453, 459], "q = (1/2, 1/2, 0)": [36, 36, 40, 44, 46, 46, 54, 67, 73, 81, 89, 108, 148, 162, 163, 167, 169, 175, 178, 185, 187, 188, 190, 193, 196, 201, 211, 446, 448, 463], "q = (0, 0, 1) ≡ (1, 0, 0)": [40, 41, 41, 46, 46, 47, 48, 70, 70, 76, 108, 116, 139, 139, 170, 172, 180, 180, 182, 182, 186, 186, 187, 190, 198, 198, 211, 450, 456, 456]}, "dispersion_cm-1": {"(ζ, 0, 0)": {"ζ = 0": [0, 0, 0, 51, 52, 55, 55, 59, 77, 78, 85, 126, 148, 156, 157, 171, 173, 176, 177, 183, 183, 194, 195, 199, 200, 201, 201, 440, 446, 462], "ζ = 1/2*": [30, 34, 42, 47, 47, 50, 56, 60, 73, 80, 81, 120, 146, 159, 164, 169, 171, 175, 179, 184, 186, 189, 190, 196, 199, 199, 207, 445, 452, 459], "ζ = 1": [40, 41, 41, 46, 46, 47, 48, 70, 70, 76, 108, 116, 139, 139, 170, 172, 180, 180, 182, 182, 186, 186, 187, 190, 198, 198, 211, 450, 456, 456]}, "(ζ, ζ, 0)": {"ζ = 0": [0, 0, 0, 51, 52, 55, 55, 59, 77, 78, 85, 126, 148, 156, 157, 171, 173, 176, 177, 183, 183, 194, 195, 199, 200, 201, 201, 440, 446, 462], "ζ = 1/4*": [20, 28, 44, 45, 49, 50, 53, 58, 76, 78, 83, 121, 151, 157, 161, 167, 173, 174, 177, 183, 186, 192, 193, 196, 198, 201, 207, 443, 447, 462], "ζ = 1/2": [36, 36, 40, 44, 46, 46, 54, 67, 73, 81, 89, 108, 148, 162, 163, 167, 169, 175, 178, 185, 187, 188, 190, 193, 196, 201, 211, 446, 448, 463]}, "(0, 0, ζ)": {"ζ = 0": [0, 0, 0, 51, 52, 55, 55, 59, 77, 77, 86, 126, 148, 148, 168, 171, 173, 173, 176, 183, 183, 193, 195, 200, 200, 201, 202, 446, 446, 455], "ζ = 1/2*": [39, 39, 42, 46, 46, 51, 55, 67, 73, 73, 99, 119, 152, 153, 153, 172, 172, 173, 179, 183, 183, 184, 195, 197, 197, 198, 209, 452, 453, 453], "ζ = 1": [40, 41, 41, 46, 46, 47, 48, 70, 70, 76, 108, 116, 139, 139, 170, 172, 180, 180, 182, 182, 186, 186, 187, 190, 198, 198, 211, 450, 456, 456]}}, "density_of_states": {"bin_width_cm-1": 25, "percent_of_modes": [1, 17, 13, 5, 5, 3, 14, 27, 5, 0, 0, 0, 0, 0, 0, 0, 0, 4, 6]}, "mean_frequency_cm-1": 160, "mean_frequency_by_element_cm-1": {"Cd": 101, "Be": 433, "Se": 153}, "debye_temperature_of_the_mean_frequency_K": 307, "widest_gap_cm-1": 229, "branch_groups": [{"branches": 12, "range_cm-1": [0, 126], "kinetic_energy_percent": {"Cd": 67, "Se": 32}}, {"branches": 15, "range_cm-1": [139, 211], "kinetic_energy_percent": {"Se": 73, "Cd": 26}}, {"branches": 3, "range_cm-1": [440, 463], "kinetic_energy_percent": {"Be": 94}}], "zero_point_energy_meV_per_atom": 29.7, "vibrational_free_energy_meV_per_atom": {"50 K": 28, "100 K": 22, "200 K": -2, "298 K": -37, "600 K": -187, "1000 K": -445}, "vibrational_entropy_J_per_K_mol_atoms": {"50 K": 6.9, "100 K": 16.1, "200 K": 29.6, "298 K": 38.6, "600 K": 55.4, "1000 K": 68.0}, "isochoric_heat_capacity_J_per_K_mol_atoms": {"50 K": 9.6, "100 K": 16.8, "200 K": 21.7, "298 K": 23.3, "600 K": 24.5, "1000 K": 24.8}, "isochoric_specific_heat_at_298_K_J_per_g_K": 0.273, "mean_on_site_force_constant_N_per_m": {"Cd": 91, "Be": 103, "Se": 127}, "rms_displacement_along_one_axis_at_298_K_Å": {"Cd": 0.136, "Be": 0.115, "Se": 0.114}, "rms_displacement_along_one_axis_at_0_K_Å": {"Cd": 0.047, "Be": 0.071, "Se": 0.044}, "rms_displacement_by_axis_at_298_K_Å": {"Cd": {"c": 0.135, "perpendicular to c": 0.136}, "Be": {"c": 0.115, "perpendicular to c": 0.116}, "Se": {"c": 0.114, "perpendicular to c": 0.114}}}, "ground_state": {"method": "r²SCAN+rVV10", "program": "dft", "energy_above_hull_meV_per_atom": 15, "magnetic_order": "none"}, "notes_on_the_results": {"notes": ["For the interpolation, each force constant, apart from the dipoles' part, which is summed by Ewald's method, is shared among its pair's periodic images, with weights that fall as the seventh power of their distance, and the shares are then adjusted to meet Born and Huang's conditions of rotational invariance and zero stress. That leaves the modes at the superlattice's own wavevectors as they were calculated.", "The zone's boundary is listed only where a wave doubles the cell. The softest mode there has 64% of its kinetic energy on Cd and 36% on Se. Cd moves furthest.", "The dispersion's lines are in the reciprocal axes of the conventional cell, and run from Γ up to the wave that doubles the primitive cell. A point with * is interpolated, which is least sure for the lowest branches, and can make a real mode imaginary, or an imaginary one real. At ζ = 0 the longitudinal modes have their shift for that direction."]}, "run_times": {"this_property": ["r²SCAN+rVV10 single point, 71 runs: from 13 s (10 atoms, 128 k-points) to 59 s (20 atoms, 64 k-points) on 16 vCPUs, summing to 36 min.", "r²SCAN DFPT permittivity and Born charges with their ground state (10 atoms, 96 k-points, 8×8×8 k-mesh for the density and further k-points of its own for the field's response): 92 s on 16 vCPUs (AMD EPYC).", "phonopy, phonon spectrum and thermal properties from given force constants (10 atoms): 3 s on 4 vCPUs (Intel Xeon).", "phonopy, phonon spectrum and thermal properties from given force constants (10 atoms): 19 s on 1 vCPU (Intel Xeon).", "phonopy, phonon density of states from given force constants (10 atoms): 8 s on 1 vCPU (Intel Xeon).", "phonopy, phonon dispersion from given force constants (10 atoms): 1 s on 1 vCPU (Intel Xeon).", "Together these used 10 vCPU-hours."]}}